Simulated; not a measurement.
{"formula": "C22H24O8", "space_group": "P-1", "property": "effective masses", "method": {"name": "r²SCAN+rVV10 without spin–orbit coupling or phonons, as the bare bands' conductivity masses, averaged over each edge's carriers at 300 K", "program": "The DFT code and BoltzTraP2 26.3.1"}, "notes": ["A carrier's mass is the harmonic mean over directions.", "The distance to the next band is the least at one k-point, among the states within 0.1 eV of the edge.", "Values are capped at 50 mₑ. A heavier mass is only rough, and the interpolation's noise can make it far too light.", "Coordinates of k are in the reciprocal axes of the conventional cell.", "The remaining notes are on the crystal's structure and ground state.", "In a crystal of molecules, the gap in r²SCAN+rVV10 was typically 35 to 45% narrower than by G₀W₀ in our tests."], "structure": {"cell": {"a": 5.316, "b": 8.121, "c": 11.255, "alpha": 82.77, "beta": 82.62, "gamma": 74.88}, "sites": [["C", "2i", 0.0093, 0.2164, 0.409], ["C", "2i", 0.0634, 0.0533, 0.1975], ["C", "2i", 0.0825, 0.2693, 0.9679], ["C", "2i", 0.1039, 0.97, 0.0834], ["C", "2i", 0.127, 0.0823, 0.9584], ["C", "2i", 0.1561, 0.8117, 0.7767], ["C", "2i", 0.1763, 0.2634, 0.5829], ["C", "2i", 0.1839, 0.7298, 0.6729], ["C", "2i", 0.2223, 0.0806, 0.3843], ["C", "2i", 0.2493, 0.0004, 0.2794], ["C", "2i", 0.4398, 0.4802, 0.2695], ["H", "2i", 0.1166, 0.3534, 0.6512], ["H", "2i", 0.2002, 0.132, 0.6252], ["H", "2i", 0.2178, 0.4346, 0.026], ["H", "2i", 0.2733, 0.8603, 0.0864], ["H", "2i", 0.3168, 0.0353, 0.9078], ["H", "2i", 0.3063, 0.7703, 0.8383], ["H", "2i", 0.3595, 0.2814, 0.5331], ["H", "2i", 0.3125, 0.5935, 0.3067], ["H", "2i", 0.3702, 0.0371, 0.4462], ["H", "2i", 0.3233, 0.3939, 0.253], ["H", "2i", 0.418, 0.8943, 0.2621], ["H", "2i", 0.4537, 0.4829, 0.8152], ["O", "2i", 0.0293, 0.6942, 0.494], ["O", "2i", 0.1206, 0.6255, 0.0577], ["O", "2i", 0.2762, 0.3099, 0.0095], ["O", "2i", 0.3849, 0.5968, 0.6422]], "relaxed_in": "r²SCAN+rVV10", "starting_structure": "a measured one from the Crystallography Open Database"}, "values": {"electron_mass_mₑ": 5.6, "electron_masses_by_direction_mₑ": {"at 3° from b": 2.4, "at 15° from the normal to the bc plane": 13, "at 9° from the normal to the ab plane": 25}, "electron_density_of_states_mass_mₑ": 5.8, "effective_density_of_conduction_states_at_300_K_per_cm3": 3.5e+20, "conduction_bottom_at": "zone-boundary point k = (0.5, 0, 0)", "distance_to_the_next_conduction_band_eV": 0.22, "hole_mass_mₑ": 6.8, "hole_masses_by_direction_mₑ": {"at 3° from c": 2.6, "at 14° from a": 23, "at 9° from the normal to the ac plane": "over 50"}, "hole_density_of_states_mass_mₑ": 8.5, "effective_density_of_valence_states_at_300_K_per_cm3": 6.2e+20, "valence_top_at": "zone-boundary point k = (0, 0, 0.5)", "distance_to_the_next_valence_band_eV": 0.08}, "ground_state": {"method": "r²SCAN+rVV10", "program": "dft", "energy_above_hull_meV_per_atom": 220, "magnetic_order": "none"}, "notes_on_the_results": {"notes": ["Holes, whose edge lies at the zone-boundary point k = (0, 0, 0.5): 2.60 mₑ at 3° from c, 22.9 at 14° from a and 68 at 9° from the normal to the ac plane, with a harmonic mean of 6.76. Their density-of-states mass, with all bands and valleys, is 8.48 mₑ. At the edge's own wavevector, the next band lies 0.25 eV lower. Among the states within 0.1 eV of the edge, that vertical distance falls to about 0.08 eV.", "The remaining notes are on the crystal's structure and ground state.", "Its volume ends 6% smaller than in the measured structure from which it began. The calculation leaves out thermal and zero-point expansion."], "on_the_method": {"known_error": "We have no test on crystals of molecules or on bands as narrow as its electrons' and holes', whose masses depend strongly on the functional, and whose real carriers often hop as small polarons."}}, "run_times": {"this_property": ["r²SCAN+rVV10 single point with band energies, 5 runs (54 atoms, 24 k-points): from 16 s (bands at 61 k-points) to 50 s (bands at 320 k-points) on 16 vCPUs (Intel Xeon), summing to 2.5 min.", "BoltzTraP2, band interpolation and Boltzmann transport (54 atoms, 4 bands, 465 irreducible k-points): 6 s on 4 vCPUs (Intel Xeon).", "Together these used 40 vCPU-minutes."]}}